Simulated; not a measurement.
{"formula": "Pt2CuZn4", "space_group": "P2_1/c", "property": "plasma frequency and Fermi velocity", "method": {"name": "r²SCAN", "program": "The DFT code and BoltzTraP2 26.3.1", "known_error": "In our tests on 28 metals, its plasma frequencies missed the measured ones by 13% in the median and were mostly too high, most of all in the magnets Fe and FeSn, at 1.7 and 2.6 times the measured."}, "notes": ["BoltzTraP2 interpolated the bands from 5607 irreducible k-points. The sums over the Fermi surface are at 300 K, without spin–orbit coupling. The plasma frequency is Drude's, unscreened. All electrons are taken to have one mean free path λ, which isn't calculated. Correlations that make electrons heavier are left out."], "structure": {"cell": {"a": 4.8, "b": 6.77, "c": 6.585, "beta": 93.43}, "sites": [["Pt", "4e", 0.338, 0.0158, 0.3119], ["Cu", "2a", 0, 0, 0], ["Zn", "4e", 0.1355, 0.142, 0.6576], ["Zn", "4e", 0.4349, 0.6901, 0.4978]], "relaxed_in": "r²SCAN", "starting_structure": "a calculated one from the Alexandria database"}, "values": {"plasma_frequency_eV": 5.94, "rms_fermi_velocity_1e5_m_per_s": 8.85, "resistivity_times_mean_free_path_1e-16_ohm_m2": 13.2, "lowest_plasma_frequency_eV": 4.58, "highest_plasma_frequency_eV": 6.63, "resistivity_times_mean_free_path_along_best_axis_1e-16_ohm_m2": 10.6, "resistivity_times_mean_free_path_along_worst_axis_1e-16_ohm_m2": 20.3}, "ground_state": {"method": "r²SCAN", "program": "dft", "energy_above_hull_meV_per_atom": 104, "magnetic_order": "none"}, "notes_on_the_results": {"notes": ["The plasma frequency is 6.63 eV at 20° from [10−1], 6.40 along b and 4.58 at 2° from [101], with a root mean square of 5.94. On their own k-mesh, these sums have 0.26 states per eV and atom at the Fermi level.", "The resistivity times λ is 10.6 × 10⁻¹⁶ Ω m² at 22° from [10−1], 12.0 along b and 20.3 at 5° from [101], with a harmonic mean of 13.2."]}, "run_times": {"this_property": ["r²SCAN single point with band energies, 15 runs (14 atoms, 192 k-points): from 12 s (bands at 108 k-points) to 2.3 min (bands at 934 k-points) on 16 vCPUs (Intel Xeon), summing to 11 min.", "BoltzTraP2, band interpolation and Boltzmann transport, 4 runs (14 atoms, 6 bands): from 11 s (108 irreducible k-points) to 34 s (2,074 irreducible k-points) on 4 vCPUs (AMD EPYC), summing to 67 s.", "BoltzTraP2, band interpolation and Boltzmann transport (14 atoms, 6 bands, 5,607 irreducible k-points): 88 s on 32 vCPUs (AMD EPYC).", "Together these used 3.9 vCPU-hours."]}}